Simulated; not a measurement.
{"formula": "C7H5BrCl2O2", "space_group": "P-1", "property": "relaxed structure and formation energy", "method": {"name": "r²SCAN+rVV10", "program": "dft", "known_error": "On molecular and organic crystals with hydrogen in our tests, none with a Hubbard U, it put 14 formation energies 0.1 eV per atom below their measured enthalpies, and made volumes 5% too small, on average. Its competing phases and elements may have used any of our builds. Put on one zero, their energies agreed within 0.13 meV per atom in nine of ten, but about one magnetic run in fifty ended in another state."}, "notes": ["A learned potential took the relaxation's first steps, and DFT finished it. No distortion of lower symmetry was looked for, except any that an order of spins or orbitals brings, so the crystal may be unstable against one.", "The hull is built from a list of measured and predicted phases of these elements, in the same method. Most of those were relaxed by a learned potential and then loosely by DFT, which in a few left the potential's cell as it was.", "The formation energy leaves out zero-point energy, which matters with so much hydrogen.", "The cohesive energy is relative to free atoms, and not to free molecules.", "An organic compound can lie far above the hull and still keep, since its bonds change only over high barriers.", "The groups are judged by their atoms' distances, and leave out bonds to metals.", "A label such as C1 counts that element's sites, in the structure's order.", "The formation energy is relative to graphite, H₂ molecules, O₂ molecules, solid Br₂ and Cl₂ molecules.", "Our list of phases has no other structure of this formula, so none was compared.", "In a crystal of molecules, the gap in r²SCAN+rVV10 was typically 35 to 45% narrower than by G₀W₀ in our tests."], "structure": {"cell": {"a": 8.041, "b": 9.134, "c": 12.02, "alpha": 85.77, "beta": 75.38, "gamma": 80.21}, "sites": [["C", "2i", 0.0052, 0.473, 0.2714], ["C", "2i", 0.0154, 0.2985, 0.4308], ["C", "2i", 0.0199, 0.9456, 0.2372], ["C", "2i", 0.0682, 0.634, 0.6525], ["C", "2i", 0.1631, 0.5147, 0.2733], ["C", "2i", 0.1746, 0.3394, 0.4346], ["C", "2i", 0.1886, 0.9697, 0.0466], ["C", "2i", 0.2041, 0.8519, 0.4974], ["C", "2i", 0.2258, 0.1061, 0.0687], ["C", "2i", 0.2472, 0.4446, 0.3561], ["C", "2i", 0.2619, 0.9091, 0.938], ["C", "2i", 0.3362, 0.1796, 0.9838], ["C", "2i", 0.3723, 0.9847, 0.8543], ["C", "2i", 0.4143, 0.1206, 0.8759], ["H", "2i", 0.0558, 0.1348, 0.7123], ["H", "2i", 0.0628, 0.9466, 0.7649], ["H", "2i", 0.1284, 0.9555, 0.2741], ["H", "2i", 0.1904, 0.663, 0.6586], ["H", "2i", 0.1701, 0.1571, 0.1509], ["H", "2i", 0.16, 0.6679, 0.1543], ["H", "2i", 0.1864, 0.9058, 0.5786], ["H", "2i", 0.2336, 0.9317, 0.4265], ["H", "2i", 0.3109, 0.7586, 0.4879], ["H", "2i", 0.448, 0.7243, 0.182], ["O", "2i", 0.0465, 0.8046, 0.4904], ["O", "2i", 0.0834, 0.8892, 0.1242], ["O", "2i", 0.2384, 0.6165, 0.1997], ["O", "2i", 0.473, 0.8153, 0.2073], ["Br", "2i", 0.4628, 0.4972, 0.356], ["Br", "2i", 0.4749, 0.9063, 0.7081], ["Cl", "2i", 0.1011, 0.4384, 0.8294], ["Cl", "2i", 0.2127, 0.7406, 0.9122], ["Cl", "2i", 0.2796, 0.2549, 0.5365], ["Cl", "2i", 0.3801, 0.3504, 0.012]], "relaxed_in": "r²SCAN+rVV10", "before_relaxation": {"source": "a measured one from the Crystallography Open Database", "space_group": "P-1", "cell": {"a": 8.103, "b": 9.272, "c": 12.09, "alpha": 85.87, "beta": 75.37, "gamma": 81.08}, "sites": [["C", "2i", 0.008, 0.4736, 0.2707], ["C", "2i", 0.0161, 0.3012, 0.4285], ["C", "2i", 0.0205, 0.9442, 0.2369], ["C", "2i", 0.0664, 0.6316, 0.6532], ["C", "2i", 0.1656, 0.5134, 0.2723], ["C", "2i", 0.175, 0.3411, 0.4318], ["C", "2i", 0.1899, 0.9692, 0.0473], ["C", "2i", 0.2059, 0.847, 0.4969], ["C", "2i", 0.2253, 0.1046, 0.068], ["C", "2i", 0.2486, 0.4446, 0.3537], ["C", "2i", 0.2634, 0.9089, 0.9402], ["C", "2i", 0.3346, 0.178, 0.9828], ["C", "2i", 0.3728, 0.9841, 0.8565], ["C", "2i", 0.4124, 0.1194, 0.8768], ["H", "2i", 0.0478, 0.1246, 0.7134], ["H", "2i", 0.0523, 0.9618, 0.7674], ["H", "2i", 0.117, 0.9579, 0.2684], ["H", "2i", 0.1737, 0.6574, 0.6571], ["H", "2i", 0.1752, 0.1473, 0.1401], ["H", "2i", 0.1748, 0.6569, 0.1605], ["H", "2i", 0.1933, 0.8891, 0.5711], ["H", "2i", 0.2372, 0.9204, 0.4357], ["H", "2i", 0.2963, 0.7622, 0.4867], ["H", "2i", 0.4555, 0.739, 0.1846], ["O", "2i", 0.0456, 0.8021, 0.4926], ["O", "2i", 0.0853, 0.8876, 0.1252], ["O", "2i", 0.2432, 0.6149, 0.1985], ["O", "2i", 0.4756, 0.8159, 0.2082], ["Br", "2i", 0.4639, 0.4959, 0.3541], ["Br", "2i", 0.4765, 0.9046, 0.7119], ["Cl", "2i", 0.0976, 0.4396, 0.8293], ["Cl", "2i", 0.215, 0.741, 0.9146], ["Cl", "2i", 0.279, 0.257, 0.5334], ["Cl", "2i", 0.3771, 0.3486, 0.0098]]}}, "values": {"formation_energy_eV_per_atom": -0.251, "energy_above_hull_meV_per_atom": 275, "cohesive_energy_eV_per_atom": 4.69, "band_gap_eV": 3.31, "gap_is_direct": true, "least_direct_gap_eV": 3.31, "density_g_per_cm3": 2.15, "volume_Å3_per_atom": 12.37, "magnetic_order": "none", "covalent_groups_of_non_metals_per_formula_unit": {"C7H5BrCl2O2": 1}, "dimensions_of_bonding": 0, "is_polar": false, "nearest_neighbours_Å": {"H–O": 0.97, "C–H": 1.08, "C–O": 1.34, "C–C": 1.39, "C–Cl": 1.72, "C–Br": 1.88}, "neighbours": {"C1, C6, C11 and C12": "2 C at 1.39 to 1.41 Å (120 to 122° apart) and 1 Cl at 1.72 to 1.73 Å", "C2, C5, C7 and C14": "1 O at 1.34 to 1.36 Å and 2 C at 1.39 to 1.41 Å", "C3 and C8": "3 H at 1.09 Å and 1 O at 1.43 Å", "C4 and C9": "1 H at 1.08 Å and 2 C at 1.39 Å (C–C–C 120°)", "C10 and C13": "2 C at 1.39 to 1.40 Å (121 to 122° apart) and 1 Br at 1.88 Å", "H1, H2, H3, H4, H5, H7, H8 and H9": "1 C at 1.08 to 1.09 Å", "H6 and H10": "1 O at 0.97 to 0.98 Å, facing 1 O at 2.04 to 2.05 Å (O–H···O 131 to 138°)", "O1 and O2": "2 C at 1.35 to 1.43 Å (116 to 117° apart)", "O3 and O4": "1 H at 0.97 to 0.98 Å and 1 C at 1.34 to 1.35 Å", "Br1 and Br2": "1 C at 1.88 Å", "Cl1, Cl2, Cl3 and Cl4": "1 C at 1.72 to 1.73 Å"}, "lowest_mixture_of_other_formulas": [{"formula": "(H3O)Cl", "space_group": "R3m", "share_of_atoms": 0.441, "formation_energy_eV_per_atom": -0.969, "structure_is_from": "the Materials Project"}, {"formula": "C", "share_of_atoms": 0.397}, {"formula": "HCl", "space_group": "Cmc2_1", "share_of_atoms": 0.059, "formation_energy_eV_per_atom": -0.632, "structure_is_from": "the Materials Project"}, {"formula": "Br2", "share_of_atoms": 0.059}, {"formula": "CO2", "space_group": "Pa-3", "share_of_atoms": 0.044, "formation_energy_eV_per_atom": -1.384, "structure_is_from": "the Materials Project"}], "energy_above_that_mixture_meV_per_atom": 275}, "measured": ["Measured at 90 K: a = 8.103 Å, b = 9.272 Å, c = 12.090 Å, α = 85.87°, β = 75.37° and γ = 81.08° (Journal of Organic Chemistry, 2008; COD 4023801). The relaxed volume is 3.0% smaller. In the measured cell, the relaxed fractional coordinates put every atom but H within 0.06 Å of its measured place, and every H within 0.18 Å. A measured place of H is often rough, above all where it was found with X-rays, which hardly see H and put it too near the atom that it is bonded to."], "notes_on_the_results": {"notes": ["The strongest bonds, judged by their lengths, form separate C₇H₅O₂BrCl₂ groups, and the shortest contact between those is H–O at 2.04 Å. Between atoms other than H it is O–O at 2.79 Å.", "No moments survive from a start with parallel spins.", "The band gap is direct, at the zone-boundary point k = (0, 0.5, 0). Here k is in the reciprocal axes of the conventional cell."]}, "run_times": {"relaxation_and_ground_state": ["The learned potential PET-MAD, first guess at the structure, which DFT may not use (68 atoms): 53 s on 4 vCPUs (AMD EPYC).", "r²SCAN+rVV10 single point (68 atoms, 12 k-points, spin-polarised): 17 s on 16 vCPUs (Intel Xeon).", "r²SCAN+rVV10 relaxation, 2 runs (68 atoms): 51 s (60 k-points, 2 steps) and 64 s (12 k-points, 14 steps) on 16 vCPUs (Intel Xeon).", "r²SCAN+rVV10 single point with band energies, 2 runs (68 atoms, 12 k-points): 39 s (bands at 94 k-points) and 45 s (bands at 38 k-points) on 16 vCPUs.", "Together these used 61 vCPU-minutes."]}}